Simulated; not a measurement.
{"formula": "AgFeO2", "space_group": "P6_3/mmc", "property": "band gap and magnetic moments under pressure", "method": {"name": "r²SCAN+U (U = 2.5 eV on Fe), from cells of slightly less and more volume with the shape and atoms relaxed, at 0 K", "program": "dft", "known_error": "In our tests of r²SCAN on nine mostly stiff crystals without moments, the gap's dE/d ln V was on average 1.0 eV from the measured one and its dE/dP 7 meV per GPa, though a soft crystal's error per GPa can be many times that, and those tests say nothing of a magnet's slopes."}, "notes": ["The remaining notes are on the crystal's structure and ground state.", "In our tests on oxides, the gap in r²SCAN with a U missed measured ones by 0.5 eV on average, and was about as often too wide as too narrow.", "r²SCAN+U can choose the wrong magnetic order, or give one to a crystal that really has none."], "caution": "Some of these results are doubtful; see the notes after them.", "structure": {"cell": {"a": 3.043, "c": 12.448}, "sites": [["Ag", "2c", "1/3", "2/3", 0.25], ["Fe", "2a", 0, 0, 0], ["O", "4f", "1/3", "2/3", 0.0823]], "relaxed_in": "r²SCAN+U (U = 2.5 eV on Fe)", "starting_structure": "a calculated one from the Materials Project"}, "values": {"gap_slope_with_pressure_meV_per_GPa": -3.0, "gap_slope_with_log_volume_eV": 0.42, "least_direct_gap_slope_with_log_volume_eV": 0.62, "log_moment_slope_with_log_volume": 0.07, "hydrostatic_bulk_modulus_GPa": 143}, "ground_state": {"method": "r²SCAN+U", "program": "dft", "energy_above_hull_meV_per_atom": 0, "band_gap_eV": 1.66, "magnetic_order": "antiferromagnetic"}, "notes_on_the_results": {"notes": ["With 2% less and more volume (steps of 0.02 in ln V), and the shape and atoms relaxed, in the same magnetic order, the pressure changes by +2.98 and −2.74 GPa, which is a bulk modulus of 143 GPa. Each 1% of volume changes a by 0.42% and c by 0.16%.", "The r²SCAN+U gap changes by −11 meV when squeezed and by +6 meV when stretched, so dE/d ln V is 0.42 eV and dE/dP is −3.0 meV per GPa. The two sides differ, so that slope is rough.", "The least direct gap changes by −15 meV when squeezed and by +10 meV when stretched, so its dE/d ln V is 0.62 eV and its dE/dP is −4.3 meV per GPa.", "The integral of the spin density's size, which is 1.18 μB per atom, changes by −0.14% when squeezed and by +0.13% when stretched, so d ln m/d ln V is 0.07.", "A slope of under 1 eV in the volume is within the method's error, so even its sign is unsure.", "The remaining notes are on the crystal's structure and ground state.", "In its magnetic order, a distortion strains the crystal by up to 0.2%, which is averaged out in the structure that is given."]}, "run_times": {"this_property": ["r²SCAN+U relaxation in a fixed cell, 6 runs (32 atoms, 108 k-points, spin-polarised): from 36 s (1 step) to 96 s (5 steps) on 16 vCPUs (AMD EPYC), summing to 6.4 min.", "r²SCAN+U single point with band energies, 3 runs (32 atoms, 108 k-points, bands at 38 k-points, spin-polarised): 36 to 38 s each on 16 vCPUs (AMD EPYC), summing to 1.8 min.", "Together these used 2.2 vCPU-hours."]}}